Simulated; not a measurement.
{"formula": "Cu2Au2Bi", "space_group": "P4/mbm", "property": "electric field gradients and quadrupole couplings", "method": {"name": "r²SCAN", "program": "dft", "known_error": "These runs use's own PAW data, which differ from the ground state's."}, "notes": ["Spin–orbit coupling is left out, which can move the gradients at and beside Au and Bi. In our tests it moved some heavy elements' by next to nothing, and Bi's in Bi₂Se₃ by over half."], "caution": "Some of these results are doubtful; see the notes after them.", "structure": {"cell": {"a": 7.453, "c": 3.136}, "sites": [["Cu", "4g", 0.1247, 0.6247, 0], ["Au", "4h", 0.336, 0.836, 0.5], ["Bi", "2a", 0, 0, 0]], "relaxed_in": "r²SCAN", "starting_structure": "a calculated one from the Alexandria database"}, "values": {"sites": {"Cu": {"Vzz_1e21_V_per_m2": 1.7, "asymmetry": 0.18, "isotope": "63Cu", "quadrupole_coupling_size_MHz": 9.06, "highest_NQR_line_MHz": 4.55}, "Au": {"Vzz_1e21_V_per_m2": 13.5, "asymmetry": 0.01, "isotope": "197Au", "quadrupole_coupling_size_MHz": 179, "highest_NQR_line_MHz": 89.3}, "Bi": {"Vzz_1e21_V_per_m2": -9.43, "asymmetry": 0.0, "Vzz_axis": "along c (towards a neighbouring Bi)", "isotope": "209Bi", "quadrupole_coupling_size_MHz": 96.3, "highest_NQR_line_MHz": 16.0}}}, "ground_state": {"method": "r²SCAN", "program": "dft", "energy_above_hull_meV_per_atom": 126, "magnetic_order": "none"}, "notes_on_the_results": {"notes": ["The gradients are for atoms at rest. Vzz is the tensor's principal value of largest size. A coupling is the size of eQVzz/h, for the isotope's tabulated quadrupole moment Q (Stone, IAEA, INDC(NDS)-0833, 2021, and for Bi arXiv:2503.19488).", "At Bi, a coarser mesh of k-points changes the gradient by 17%.", "By Löwdin's projections in the DFT code, Bi's p orbital along the axis of Vzz holds 1.02 electrons, and the two across it 1.16 each on average. These counts move charge from anions to cations, so they compare only between sites with like neighbours, and to about 0.03 electron. In our tests an imbalance of under 0.2 electron followed the gradient poorly.", "The gradient at Au is less sure than the known error says. Those of linear gold(I) were 11 to 38% too small, and those of square-planar gold(III) up to 1.9 mm/s off, most of all where the measured one is near zero.", "At Cu and Au, a coarser mesh of k-points may change the gradient by up to a quarter, or by 0.04 × 10²¹ V/m² where it is small."]}, "run_times": {"this_property": ["r²SCAN single point with electric field gradients (10 atoms, 2,268 k-points): 85 s on 4 vCPUs (Intel Xeon).", "r²SCAN single point with electric field gradients on a coarser k-mesh as a check (10 atoms, 1,078 k-points): 1.7 min on 4 vCPUs (Intel Xeon).", "r²SCAN single point (10 atoms, 500 k-points): 36 s on 4 vCPUs (Intel Xeon).", "Together these used 15 vCPU-minutes."]}}